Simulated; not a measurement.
{"formula": "InClF2", "space_group": "P4_2/mnm", "property": "refractive index and optical absorption", "method": {"name": "r²SCAN by independent particles, moved to HSE06's gap, without excitons, local fields, phonons or spin–orbit coupling", "program": "dft", "known_error": "In our tests on 54 crystals with direct gaps over 1.2 eV, it missed the refractive index measured below the gap by 3% on average, while Abbe numbers were about a quarter too high, and absorption near the edge was often only half the measured."}, "notes": ["The onsets rest on HSE06's gap, which is too narrow in such halides, and leave out excitons, which lower a real edge and so take back part of that error. In our tests on five, that gap lay from 1.5 eV under the measured edge of absorption to 0.3 above it.", "The remaining notes are on the crystal's structure and ground state.", "The gap of a halide in r²SCAN is typically 25 to 35% too narrow, by our tests."], "structure": {"cell": {"a": 5.134, "c": 10.736}, "sites": [["In", "4e", 0, 0, 0.1726], ["Cl", "4f", 0.2324, 0.2324, 0], ["F", "8j", 0.2132, 0.2132, 0.3035]], "relaxed_in": "r²SCAN", "starting_structure": "a calculated one, made by putting other elements into a structure from the Materials Project or the Crystallography Open Database and relaxing it with the learned potential PET-OMat"}, "values": {"refractive_index_at_long_wavelengths": 1.66, "electronic_permittivity": 2.76, "refractive_index_at_589_nm": 1.68, "refractive_index_at_589_nm_by_polarisation": {"across c": 1.66, "along c": 1.72}, "birefringence_at_long_wavelengths": 0.058, "birefringence_at_589_nm": 0.062, "abbe_number": 44, "onset_of_direct_absorption_at_1_per_μm_eV": 4.81, "onset_above_band_gap_eV": 0.52, "onset_of_direct_absorption_at_10_per_μm_eV": 6.39, "direct_absorption_at_589_nm_per_μm": 0, "efficiency_of_an_ideal_solar_cell_0.5_μm_thick_by_direct_absorption_percent": 0.0}, "ground_state": {"method": "r²SCAN", "program": "dft", "energy_above_hull_meV_per_atom": 11, "magnetic_order": "none"}, "notes_on_the_results": {"notes": ["Every transition is moved up by 0.91 eV, which makes the least direct gap 4.52 eV, as in HSE06. The band gap in HSE06 is 4.29 eV, and without phonons nothing is absorbed between the two.", "The transition across r²SCAN's least direct gap, at Γ, is weak: its Kane energy 2|p|²/m is 0.25 eV, as a mean over polarisations (0.38 across c and 0.00 along c). That is summed over the 2 transitions within about 0.03 eV of the lowest. The first transition at that point whose mean Kane energy is 1 eV or more lies 0.27 eV higher.", "Some polarisation reaches 1 per μm at 4.79 eV, and at 5.53 eV all of them do, a spread of 0.75 eV. By axis, it is first reached at 4.79 eV across c and 5.53 eV along c.", "Up to 12 eV, the mean ε₂, smoothed by 0.1 eV, has peaks of 2.6 at 8.0 eV and 3.8 at 10.7 eV."]}, "run_times": {"this_property": ["HSE06 single point with band energies (16 atoms, 16 k-points, bands at 2 k-points): 13 s on 16 vCPUs (AMD EPYC).", "r²SCAN single point with independent-particle optics (16 atoms, 64 k-points, 125 bands, k·p interpolation between the k-points): 50 s on 4 vCPUs (AMD EPYC).", "r²SCAN single point with independent-particle optics (16 atoms, 64 k-points, 1 k-point for the optics, 31 empty bands): 11 s on 4 vCPUs (AMD EPYC).", "Together these used 7.5 vCPU-minutes."]}}